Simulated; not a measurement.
{"formula": "Nb3Si", "space_group": "I-4", "property": "lattice thermal conductivity", "of": {"temperature_K": 600}, "method": {"name": "the phonons' Boltzmann equation with three-phonon, four-phonon and isotope scattering but none by electrons, and wave-like tunnelling between branches, on forces from r²SCAN", "program": "The DFT code, phono3py 4.13 and FourPhonon 1.3, with our own scripts for the force constants", "known_error": "In our test on six metals, against the lattice's part in published calculations that have the electrons' scattering, three came within 15% and three were about 2 to 4 times too high, and four carbides and nitrides that we checked for their high values were 4 to 9 times too high."}, "notes": ["The conductivity is a mean over directions, for the perfect lattice as it is at 0 K, whether or not that survives to this temperature.", "The force constants were fitted to the forces in 86 randomly displaced supercells, without the long-range forces of Born charges, which need a gap.", "In r²SCAN the crystal has no gap, or one of under 0.1 eV. Heat that electrons carry, which is most of a good metal's, is left out, and so is their scattering of phonons. In our test, InAs, InSb and black phosphorus, whose calculated gaps are under 0.1 eV, came within 13% of their measured conductivities. Cu, TiC and θ-TaN came within 15% of the lattice's part in published calculations that have that scattering, but W was 4 times as high. Al was about 2 to 3.5 times as high as published even without it. TiN, HfN, TaC and NbC, which were checked for their high values, were 4 to 9 times as high as published lattice parts.", "The strongest bonds set the cubic forces' share, which says little of a loosely held atom.", "The carriers' medians are weighted by the heat that each mode carries, and that of the free path needn't be the product of the other two. These medians follow whichever modes still carry the heat, so more scattering can raise them.", "Branches are counted from the lowest at each wavevector.", "The phonons' mesh has 450 wavevectors, and a listed mode's share of the heat is that of all its equivalent wavevectors together. The modes nearest Γ also stand for the longer waves that the mesh misses, so their shares, and those of the lowest frequencies, depend on the mesh.", "Tunnelling between branches is in the conductivity, and is left out of the shares of the heat and of the medians.", "The grains' walls are taken to scatter every phonon. The values by axis within one grain have the bulk crystal's tunnelling.", "An element's sites are numbered in the order in which the structure lists them.", "The heat capacity and the diffusivity too are the vibrations' alone.", "The supercells' electrons are smeared by 0.2 eV, which weakens any anomaly that comes from the Fermi surface.", "Wavevectors q are in the reciprocal axes of the conventional cell."], "caution": "Some of these results are doubtful; see the notes after them.", "structure": {"cell": {"a": 10.292, "c": 5.147}, "sites": [["Nb", "8g", 0.014, 0.143, 0.2356], ["Nb", "8g", 0.0822, 0.5968, 0.0124], ["Nb", "8g", 0.1926, 0.7165, 0.4961], ["Si", "8g", 0.0263, 0.2086, 0.7323]], "relaxed_in": "r²SCAN", "starting_structure": "a calculated one from the Materials Project"}, "values": {"conductivity_W_per_m_K": 3.4, "conductivity_by_axis_W_per_m_K": {"a": 2.9, "b": 2.9, "c": 4.3}, "isotopically_pure_conductivity_W_per_m_K": 3.4, "conductivity_in_100_nm_grains_W_per_m_K": 2.4, "conductivity_by_axis_within_one_100_nm_grain_W_per_m_K": {"a": 2.1, "b": 2.1, "c": 3.0}, "frequency_below_which_heat_is_carried_in_100_nm_grains_cm-1": {"50%": 68, "90%": 148}, "percent_of_heat_by_the_lowest_three_branches_in_100_nm_grains": 61, "lattice_thermal_diffusivity_mm2_per_s": 1.4, "isochoric_heat_capacity_MJ_per_m3_K": 2.37, "heat_carriers": {"median_free_path_nm": 29, "median_speed_km_per_s": 3.0, "median_lifetime_ps": 9.4, "percent_of_heat_capacity_that_carries_half_the_heat": 0.59}, "frequency_below_which_heat_is_carried_cm-1": {"50%": 58, "90%": 132}, "percent_of_heat_by_frequency_cm-1": {"0 to 20": 4, "20 to 40": 26, "40 to 60": 27, "60 to 80": 11, "80 to 100": 12, "100 to 120": 7, "120 to 140": 5, "140 to 160": 4, "over 160": 5}, "percent_of_heat_by_branch": {"1": 23, "2": 26, "3": 20, "4": 10, "5": 1, "6": 2, "7 to 48": 17}, "modes_that_carry_the_most_heat": [{"branch": 3, "at": "q = (1/5, 0, 1/9)", "equivalent_wavevectors": 8, "frequency_cm-1": 58, "speed_km_per_s": 5.6, "lifetime_ps": 13, "percent_of_heat": 5.9}, {"branch": 3, "at": "q = (0, 0, 1/9)", "equivalent_wavevectors": 2, "frequency_cm-1": 46, "speed_km_per_s": 6.2, "lifetime_ps": 32, "percent_of_heat": 5.2}, {"branch": 3, "at": "q = (1/5, 0, 0)", "equivalent_wavevectors": 4, "frequency_cm-1": 37, "speed_km_per_s": 5.6, "lifetime_ps": 19, "percent_of_heat": 4.5}, {"branch": 1, "at": "q = (1/5, 0, 0)", "equivalent_wavevectors": 4, "frequency_cm-1": 20, "speed_km_per_s": 3.0, "lifetime_ps": 54, "percent_of_heat": 3.7}, {"branch": 2, "at": "q = (1/5, 0, 0)", "equivalent_wavevectors": 4, "frequency_cm-1": 23, "speed_km_per_s": 3.6, "lifetime_ps": 37, "percent_of_heat": 3.6}, {"branch": 2, "at": "q = (1/5, 0, 1/9)", "equivalent_wavevectors": 8, "frequency_cm-1": 32, "speed_km_per_s": 3.3, "lifetime_ps": 21, "percent_of_heat": 3.3}, {"branch": 1, "at": "q = (1/5, 0, 1/9)", "equivalent_wavevectors": 8, "frequency_cm-1": 30, "speed_km_per_s": 3.0, "lifetime_ps": 22, "percent_of_heat": 2.8}, {"branch": 1, "at": "q = (0, 0, 1/9)", "equivalent_wavevectors": 2, "frequency_cm-1": 22, "speed_km_per_s": 3.1, "lifetime_ps": 51, "percent_of_heat": 2.1}], "heat_capacity_weighted_anharmonic_linewidth_percent_of_frequency": 1.5, "cubic_forces_at_classical_thermal_displacements_percent_of_harmonic": 18, "four_phonon_percent_of_heat_carrying_phonons_scattering": 6, "tunnelling_percent_of_conductivity": 7}, "ground_state": {"method": "r²SCAN", "program": "dft", "energy_above_hull_meV_per_atom": 47, "magnetic_order": "none"}, "notes_on_the_results": {"notes": ["Its phonons live so long that scattering by electrons, which is left out, may well dominate. So the conductivity may be several times too high, and fall too fast with temperature.", "The conductivity would be 6% higher without four-phonon scattering, and unchanged in the relaxation-time approximation.", "Our own correction for the longest sound waves, which phono3py's mesh samples poorly, gives 15% of the conductivity.", "Tunnelling isn't calculated again for the mean values without four-phonon scattering, with one isotope of each element and in grains, but is held at 0.24 W/(m K).", "By the fitted force constants, the lowest optical mode at Γ is 66 cm⁻¹, moving the atoms mostly perpendicular to c, with 84% of its kinetic energy on Nb (37% on Nb3 and 37% on Nb1) and 16% on Si; and the lowest mode of the waves that double the cell, at q = (1/2, 1/2, 0), is 46 cm⁻¹, moving the atoms mostly perpendicular to c, with 91% of its kinetic energy on Nb (39% on Nb3 and 36% on Nb2).", "A separate calculation of its harmonic spectrum, by frozen waves, found no imaginary mode at its own wavevectors.", "The remaining notes are on the crystal's structure and ground state.", "Another structure of this formula, a measured one (COD 2106741) in space group P4_2/n, lies 36 meV per atom below the crystal."]}, "run_times": {"this_property": ["Drawing of randomly displaced supercells: 2 s on 4 vCPUs (AMD EPYC).", "r²SCAN single point, 90 runs: from 27 s (48 atoms, 30 k-points) to 1.8 min (80 atoms, 32 k-points) on 16 vCPUs, summing to 93 min.", "phono3py and FourPhonon, phonon Boltzmann transport with three-phonon scattering and randomly sampled four-phonon processes, after a fit of force constants to given forces (16 atoms, 450 three-phonon q-points): 3.6 min on 16 vCPUs (AMD EPYC).", "Together these used 26 vCPU-hours."]}}